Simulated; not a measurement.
{"material": "P4mm BaTiO₃(210), distorted by relaxation, on I4₁/amd Mo₂N(100)", "what": "A dielectric film's permittivity, and the inverse capacitance of its ideal interface, calculated in r²SCAN+rVV10", "check_against_measurements": "The interface capacitance from this method failed its check against measurements, so it is only an ideal, abrupt interface's and shouldn't be taken for a real device's. On six measured capacitors it did worse than guessing, being about 60 m²/F too low for two of amorphous Al₂O₃, for which sapphire stood in, and from 7 too low to 9 too high for the others. The permittivities were far better than guessing, but also missed the bars that were set beforehand: the static one through a few crystals with soft modes, and the electronic one narrowly.", "cell": {"method": "Both lattices are from r²SCAN+rVV10 in VASP, and the electrode is strained to fit the film. This is the pair's smallest fit, whose faces needn't be those that would grow. The learned potential PET-MAD, with D3's dispersion, relaxed 64 placings and chose the endings and how the two lie. r²SCAN+rVV10 in our DFT code then relaxed the stack to 0.01 eV/Å, within any symmetry that it nearly had, and with the electrode's last 3 Å held where that potential left it. The DFT runs have no spin. It wasn't searched for unstable modes, and nothing tests whether the two would react.", "film": {"bulk_lattice_lengths_A": [3.976, 3.976, 4.038], "atoms": 120, "thickness_between_outer_atoms_A": 21.1, "plane_at_the_interface_before_relaxing": "2 Ti and 4 O"}, "electrode": {"bulk_lattice_lengths_A": [4.255, 4.255, 7.913], "atoms": 60, "thickness_between_outer_atoms_A": 8.6, "plane_at_the_interface_before_relaxing": "8 Mo and 4 N", "strain_in_the_plane": "+4.5% and +2.1%"}, "shortest_distance_across": "1.99 Å, from the electrode's Mo to the film's O"}, "warnings": ["Some of these results are doubtful; see the notes after them."], "with_frozen_ions": {"method": "r²SCAN+rVV10, with electrons and then holes drawn in by a charged sheet over the film. The ions are frozen.", "program": "our DFT code", "no_value": "The gate changed the filling of the film's own levels by more than our limit, which is 2% of the added carriers, with both electrons and holes. That says nothing of a real stack's leakage, since this functional's gaps are too narrow and the levels may belong to the film's cut faces."}, "bulk_crystal": {"method": "The dielectric response of the film's bulk crystal in r²SCAN+rVV10, along the film's normal, at 0 K and in a fixed cell", "program": "our DFT code", "known_error": "Against measurements, the electronic value was 5% too high on average (41 crystals). The static one was a median of 5% off (43), but up to 60% too high where a mode is soft, and over three times too high in rutile.", "why_null": "The crystal has an unstable mode at 0 K, and so no static permittivity.", "pressure_at_this_lattice_GPa": 0.0, "static_permittivity": null, "electronic_permittivity": 5.81}, "structure": {"about": "As relaxed above. The first 120 atoms are the film's.", "cell_in_the_plane_A": [[8.076, 0.0], [0.0, 8.891]], "symbols": "Ba O Ti O O Ba O Ti O O Ba O Ti O O Ba O Ti O O Ba O Ti O O Ba O Ti O O Ba O Ti O O Ba O Ti O O Ba O Ti O O Ba O Ti O O Ba O Ti O O Ba O Ti O O Ba O Ti O O Ba O Ti O O Ba O Ti O O Ba O Ti O O Ba O Ti O O Ba O Ti O O Ba O Ti O O Ba O Ti O O Ba O Ti O O Ba O Ti O O Ba O Ti O O Ba O Ti O O Mo Mo Mo Mo N N Mo Mo Mo Mo N N Mo Mo Mo Mo N N Mo Mo Mo Mo N N Mo Mo Mo Mo N N Mo Mo Mo Mo N N Mo Mo Mo Mo N N Mo Mo Mo Mo N N Mo Mo Mo Mo N N Mo Mo Mo Mo N N", "positions_A": "8.11 1.90 36.76; 2.03 6.60 36.93; 2.08 7.99 35.90; 4.04 8.30 36.06; 2.04 3.56 36.05; 0.05 5.44 35.46; 2.02 1.06 35.31; 2.10 2.84 34.36; 4.03 2.76 34.30; 2.02 7.20 34.26; 0.05 0.10 33.36; 2.02 4.53 33.43; 2.16 6.25 32.45; 4.00 6.28 32.54; 2.03 1.81 32.48; 0.07 3.61 31.64; 2.03 8.05 31.60; 2.14 0.96 30.77; 4.00 0.94 30.70; 2.03 5.39 30.76; 0.07 7.17 29.83; 2.02 2.72 29.84; 2.15 4.46 28.90; 4.01 4.49 28.95; 2.03 0.03 28.91; 0.07 1.81 28.06; 2.02 6.27 28.05; 2.14 8.06 27.21; 4.00 8.03 27.14; 2.03 3.61 27.19; 0.07 5.37 26.27; 2.02 0.93 26.27; 2.14 2.67 25.34; 4.01 2.71 25.38; 2.02 7.14 25.34; 0.07 0.02 24.50; 2.02 4.48 24.50; 2.14 6.27 23.64; 4.00 6.25 23.57; 2.03 1.82 23.63; 0.07 3.58 22.73; 2.02 8.02 22.68; 2.13 0.87 21.74; 4.02 0.91 21.79; 2.02 5.32 21.82; 0.06 7.13 20.91; 2.01 2.67 20.93; 2.12 4.51 20.10; 4.00 4.45 20.03; 2.02 0.08 20.03; 0.06 1.76 19.18; 2.02 6.20 19.23; 2.17 7.91 18.00; 4.02 8.02 18.21; 2.00 3.50 18.21; 0.06 5.29 17.47; 1.95 0.73 16.88; 1.95 2.53 16.58; 3.94 2.74 16.52; 2.18 6.74 16.72; 4.07 1.90 36.76; 6.06 6.60 36.93; 6.11 7.99 35.90; 8.08 8.30 36.06; 6.07 3.56 36.05; 4.09 5.44 35.45; 6.06 1.06 35.31; 6.13 2.84 34.35; 8.07 2.76 34.30; 6.06 7.20 34.26; 4.09 0.10 33.36; 6.05 4.53 33.42; 6.20 6.25 32.47; 8.03 6.28 32.54; 6.07 1.81 32.47; 4.10 3.61 31.63; 6.06 8.05 31.60; 6.18 0.96 30.76; 8.04 0.94 30.70; 6.07 5.38 30.74; 4.10 7.16 29.83; 6.06 2.72 29.82; 6.18 4.48 28.95; 8.03 4.50 28.95; 6.06 0.03 28.90; 4.09 1.81 28.06; 6.06 6.27 28.04; 6.18 8.04 27.21; 8.04 8.03 27.14; 6.07 3.60 27.15; 4.09 5.37 26.27; 6.06 0.94 26.25; 6.17 2.69 25.45; 8.03 2.71 25.38; 6.06 7.14 25.32; 4.08 0.02 24.49; 6.06 4.49 24.45; 6.17 6.23 23.64; 8.03 6.25 23.57; 6.06 1.79 23.56; 4.07 3.58 22.72; 6.05 8.05 22.63; 6.15 0.91 21.93; 8.02 0.91 21.80; 6.04 5.36 21.75; 4.08 7.14 20.89; 6.04 2.69 20.90; 6.15 4.39 20.11; 8.02 4.44 20.04; 6.08 0.08 19.84; 4.02 1.76 19.17; 6.06 6.28 18.98; 6.18 8.04 18.28; 8.02 8.00 18.16; 6.02 3.50 18.27; 4.13 5.32 17.42; 5.98 0.63 16.78; 5.96 2.49 16.60; 7.99 2.71 16.59; 6.46 6.37 15.82; 3.70 2.81 6.25; 1.84 0.56 6.25; 5.96 0.58 6.33; 7.67 7.23 6.33; 3.96 0.56 6.00; 1.60 7.23 6.00; 8.06 0.56 8.27; 5.56 7.25 8.27; 1.84 2.83 8.19; 3.71 0.52 8.19; 7.76 7.23 8.28; 5.87 0.57 8.28; 3.89 2.80 10.38; 1.70 0.62 10.38; 5.94 0.59 10.36; 7.78 7.29 10.37; 3.81 0.60 10.30; 1.81 7.20 10.29; 7.93 0.61 12.44; 5.57 7.24 12.36; 1.93 2.69 12.49; 3.68 0.60 12.46; 7.72 7.32 12.46; 5.79 0.57 12.47; 3.94 2.83 14.43; 1.82 0.52 14.45; 5.97 0.62 14.56; 7.59 7.29 14.46; 3.94 0.40 14.54; 1.52 7.31 14.45; 3.70 7.25 6.25; 1.84 5.01 6.25; 5.96 5.03 6.33; 7.67 2.78 6.33; 3.96 5.01 6.00; 1.60 2.78 6.00; 8.06 5.00 8.27; 5.56 2.80 8.27; 1.84 7.28 8.19; 3.71 4.96 8.19; 7.76 2.78 8.28; 5.87 5.01 8.28; 3.90 7.27 10.28; 1.65 5.02 10.27; 5.81 5.08 10.37; 7.76 2.76 10.37; 3.73 5.04 10.33; 1.78 2.77 10.34; 8.11 4.97 12.43; 5.75 2.71 12.42; 1.74 7.45 12.38; 3.87 4.83 12.46; 7.90 2.85 12.49; 5.95 5.10 12.42; 3.64 7.23 14.26; 1.73 5.09 14.29; 5.95 5.00 14.40; 7.63 2.89 14.57; 3.88 5.04 14.58; 1.75 2.85 14.59"}, "notes_on_the_results": {"warnings": ["In the film's middle, bonds have changed by 0.04 Å rms and the spacing by +0.3%. So it is no longer quite the named crystal.", "At the interface, 1 O of the film's atoms lost at least half of their bonds within it."]}, "run_times": ["structure search with the learned potential PET-MAD and D3 (180 atoms): 823 s on 16 vCPUs (Intel Xeon).", "r²SCAN+rVV10 relaxation of the stack in our DFT code (180 atoms): 842 s on 32 vCPUs (AMD EPYC).", "r²SCAN+rVV10 gating of the stack with frozen ions in our DFT code, 2 runs (180 atoms): 582 to 614 s each on 32 vCPUs (AMD EPYC).", "r²SCAN+rVV10 dielectric response of the bulk crystal in our DFT code (5 atoms): 34 s on 16 vCPUs (AMD EPYC)."]}